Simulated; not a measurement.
{"formula": "Ni2Zn3Ge", "space_group": "Fd-3m", "property": "electric field gradients and quadrupole couplings", "method": {"name": "r²SCAN", "program": "our DFT code", "known_error": "In our tests on 74 crystals, 83 quadrupole couplings of various elements lay typically 10% from the measured ones, and within 25% four times in five, though small ones can be far off."}, "notes": ["The gradients are for atoms at rest. Vzz is the tensor's principal value of largest size. A coupling is the size of eQVzz/h, for the isotope's tabulated quadrupole moment Q (Stone, IAEA, INDC(NDS)-0833, 2021).", "The gradient at Ni is less sure than the known error says. In our repeats of gradients over 0.3 × 10²¹ V/m² that passed our other checks, our DFT code's and VASP's sizes differed by over a quarter at 17 of 48 sites of Ni and 12 of 44 of Ir, against 4% of all others."], "caution": "Some of these results are doubtful; see the notes after them.", "values": {"sites": {"Ni": {"Vzz_1e21_V_per_m2": -3.12, "asymmetry": 0.0, "isotope": "61Ni", "quadrupole_coupling_size_MHz": 12.2, "highest_NQR_line_MHz": 6.12}, "Zn": {"Vzz_1e21_V_per_m2": -5.96, "asymmetry": 0.22, "Vzz_axis": "along ⟨110⟩ (towards a neighbouring Ni)", "isotope": "67Zn", "quadrupole_coupling_size_MHz": 17.6, "highest_NQR_line_MHz": 5.22}, "Ge": {"Vzz_1e21_V_per_m2": -13.5, "asymmetry": 0.0, "isotope": "73Ge", "quadrupole_coupling_size_MHz": 63.9, "highest_NQR_line_MHz": 10.6}}}, "structure": {"origin_choice": 2, "cell": {"a": 10.756}, "sites": [["Ni", "32e", 0.2136, 0.2136, 0.2136], ["Zn", "48f", 0.441, 0.125, 0.125], ["Ge", "16c", 0, 0, 0]], "relaxed_in": "r²SCAN", "starting_structure": "a calculated one from the Materials Project"}, "ground_state": {"method": "r²SCAN", "program": "our DFT code", "energy_above_hull_meV_per_atom": 13, "magnetic_order": "none"}, "notes_on_the_results": {"notes": ["At Ni and Ge, a coarser mesh of k-points may change the gradient by up to a quarter, or by 0.04 × 10²¹ V/m² where it is small."]}, "run_times": {"this_property": ["Our DFT code, r²SCAN single point with electric field gradients (24 atoms, 9×9×9 k-mesh): 17 s on 16 vCPUs (AMD EPYC).", "Our DFT code, r²SCAN single point with electric field gradients (24 atoms, 7×7×7 k-mesh): 35 s on 4 vCPUs (AMD EPYC).", "Together these used 6.9 vCPU-minutes."]}}